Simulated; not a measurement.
{"formula": "Sr2Cu(BO3)2", "space_group": "C2/m", "property": "band gap", "method": {"name": "HSE06, without phonons or spin–orbit coupling", "program": "dft", "known_error": "In our tests on nine magnetic oxides of copper, HSE06's gap was always wider than the measured one, by 1.4 eV on average."}, "notes": ["Whether the gap is direct is judged in the zone of the magnetic cell, which is twice as large as the crystal's primitive cell and folds its bands.", "Excitations within a partly filled d shell can absorb light far below this gap.", "The remaining notes are on the crystal's structure and ground state.", "r²SCAN can choose the wrong magnetic order, or give one to a crystal that really has none."], "values": {"band_gap_eV": 4.02, "gap_type": "indirect", "least_direct_gap_eV": 4.1, "sizes_of_the_largest_moments_within_atomic_spheres_μB": {"Cu": 0.73}}, "structure": {"cell": {"a": 9.948, "b": 4.978, "c": 5.874, "beta": 115.84}, "sites": [["Sr", "4i", 0.1987, 0, 0.6962], ["Cu", "2a", 0, 0, 0], ["B", "4i", 0.4762, 0, 0.235], ["O", "4i", 0.3283, 0, 0.1711], ["O", "8j", 0.0575, 0.2627, 0.2713]], "relaxed_in": "r²SCAN", "starting_structure": "a calculated one from the Alexandria database"}, "ground_state": {"method": "r²SCAN", "program": "dft", "energy_above_hull_meV_per_atom": 7, "band_gap_eV": 1.83, "magnetic_order": "antiferromagnetic"}, "notes_on_the_results": {"notes": ["The remaining notes are on the crystal's structure and ground state.", "The crystal lies 7 meV per atom above another structure of this formula, a measured one (COD 1510650) in space group P2_1/c."]}, "run_times": {"this_property": ["HSE06 single point with band energies (22 atoms, 36 k-points, bands at 8 k-points, spin-polarised): 43 s on 16 vCPUs (AMD EPYC)."]}}